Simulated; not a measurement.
{"formula": "Y4P2SeS", "space_group": "P2/m", "property": "relaxed structure and formation energy", "method": {"name": "r²SCAN", "program": "dft", "known_error": "On compounds other than oxides and halides in our tests, it missed measured formation enthalpies by 0.06 eV per atom and volumes by 1.6% on average. Its competing phases and elements may have used any of our builds. Put on one zero, their energies agreed within 0.13 meV per atom in nine of ten, but about one magnetic run in fifty ended in another state."}, "notes": ["A learned potential took the relaxation's first steps, and DFT finished it. No distortion of lower symmetry was looked for, except any that an order of spins or orbitals brings, so the crystal may be unstable against one.", "The hull is built from a list of measured and predicted phases of these elements, in the same method. Most of those were relaxed by a learned potential and then loosely by DFT, which in a few left the potential's cell as it was.", "In our tests the cohesive energies of 22 transition metals missed by 0.4 eV per atom on average, and a compound carries its elements' errors in proportion.", "The states at the Fermi level are averaged over about 0.1 eV.", "A label such as Y1 counts that element's sites, in the structure's order.", "The formation energy is relative to hcp Y (ferromagnetic in r²SCAN, unlike the real metal; the moments lower that metal by about 40 meV per Y atom), black P (measured enthalpies usually start from red P or else from white P, which lies higher), trigonal Se and orthorhombic S₈.", "Our list of phases has no other structure of this formula, so none was compared."], "structure": {"cell": {"a": 6.926, "b": 3.994, "c": 6.976, "beta": 109.33}, "sites": [["Y", "2m", 0.2599, 0, 0.7667], ["Y", "2n", 0.2494, 0.5, 0.2366], ["P", "1a", 0, 0, 0], ["P", "1e", 0.5, 0.5, 0], ["Se", "1f", 0, 0.5, 0.5], ["S", "1g", 0.5, 0, 0.5]], "relaxed_in": "r²SCAN", "before_relaxation": {"source": "a calculated one from the Alexandria database", "space_group": "P2/m", "cell": {"a": 6.929, "b": 4.002, "c": 7.001, "beta": 109.32}, "sites": [["Y", "2m", 0.2605, 0, 0.7679], ["Y", "2n", 0.2495, 0.5, 0.2359], ["P", "1a", 0, 0, 0], ["P", "1e", 0.5, 0.5, 0], ["Se", "1f", 0, 0.5, 0.5], ["S", "1g", 0.5, 0, 0.5]]}}, "values": {"formation_energy_eV_per_atom": -2.089, "energy_above_hull_meV_per_atom": 6, "cohesive_energy_eV_per_atom": 5.68, "band_gap_eV": 0.0, "states_at_fermi_level_per_eV_per_atom": 0.33, "unenhanced_sommerfeld_coefficient_mJ_per_K2_per_mol_of_atoms": 0.78, "density_g_per_cm3": 4.82, "volume_Å3_per_atom": 22.76, "magnetic_order": "none", "dimensions_of_bonding": 3, "is_polar": false, "nearest_neighbours_Å": {"Y–P": 2.76, "Y–S": 2.88, "Y–Se": 2.91}, "neighbours": {"Y1": "3 P (2 at 2.76 and 1 at 2.80 Å), 1 S at 2.88 Å and 2 Se at 2.91 Å [YP₃SSe₂ octahedron, angles 87 to 93°]", "Y2": "3 P (1 at 2.76 and 2 at 2.79 Å), 2 S at 2.88 Å and 1 Se at 2.91 Å [YP₃S₂Se octahedron]", "P1": "6 Y (4 at 2.79 and 2 at 2.80 Å)", "P2": "6 Y at 2.76 Å", "Se": "6 Y at 2.91 Å", "S": "6 Y at 2.88 Å"}, "shortest_distances_of_other_pairs_Å": {"Y–Y": 3.81}, "lowest_mixture_of_other_formulas": [{"formula": "Y2PS", "space_group": "R-3m", "share_of_atoms": 0.5, "formation_energy_eV_per_atom": -2.142, "structure_is_from": "the Materials Project"}, {"formula": "Y2PSe", "space_group": "R-3m", "share_of_atoms": 0.5, "formation_energy_eV_per_atom": -2.048, "structure_is_by_analogy": true}], "energy_above_that_mixture_meV_per_atom": 6}, "notes_on_the_results": {"notes": ["Through its 3 P, 2 Se and 1 S, Y1 shares edges with 12 Y, and corners with 6 Y (Y–P/S/Se–Y 180°). Through its 3 P, 1 Se and 2 S, Y2 shares edges with 12 Y, and corners with 6 Y (Y–P/S/Se–Y 180°).", "No lower state came from starting with parallel spins."]}, "run_times": {"relaxation_and_ground_state": ["The learned potential PET-MAD, first guess at the structure, which DFT may not use (8 atoms): 11 s on 4 vCPUs (AMD EPYC).", "r²SCAN single point, 4 runs (8 atoms): from 10 s (168 k-points, light settings) to 16 s (168 k-points, spin-polarised, light settings) on 4 vCPUs (AMD EPYC), summing to 54 s.", "r²SCAN single point (8 atoms, 480 k-points): 9 s on 16 vCPUs (AMD EPYC).", "r²SCAN relaxation (8 atoms, 224 k-points, 4 steps): 10 s on 16 vCPUs (AMD EPYC).", "r²SCAN single point with band energies (8 atoms, 250 k-points, bands at 324 k-points): 10 s on 16 vCPUs (AMD EPYC).", "Together these used 12 vCPU-minutes."]}}